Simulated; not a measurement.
{"material": "amorphous SiO₂/largely crystalline HfO₂ with an oxide layer of 50% Hg and 50% Zr", "family": "dipole layers between amorphous silica and largely crystalline hafnia", "design": {"dopant": "Zr", "codopant": "Hg", "share": 50}, "added_cations_1e14_per_cm2": {"Hg": 3.63, "Zr": 3.63}, "method": "Learned potentials made this structure. NEP89 quenched the two films, and PET-MAD relaxed them, and then, with every mass set to 25 u, melted the middle of the stack at 5000 K, held it at 3200 K for 4.5 ps, cooled it to 1400 K in 9 ps and then to 100 K, and relaxed it. r²SCAN at 500 eV (PAW, Γ point, dipole correction) then relaxed it for up to 12 steps, towards 0.12 eV/Å. Atoms tagged 0 stayed where the potentials put them, and those tagged 2 moved as one body. The undoped stacks' and crystalline oxides' values were calculated beforehand in the DFT code, with the same PAW files. A threshold shift is the vacuum step of a blank, which is the same stack with a layer of HfO₂, less this stack's.", "check_against_measurements": "This method missed its check: for six elements, differences between mean shifts were 0.32 V off, where 0.25 was allowed and predicting no change gives 0.44. That supports a large change's direction, and not its size. The other quantities are unchecked. No measured shift was compared for Hg. No measured shift was compared for Zr.", "limits": "There is no silicon channel, gate metal or fixed charge, and the layer was put at the interface by hand. The potentials have no explicit long-range electrostatics. PET-MAD's energies favour large dipoles more than r²SCAN's do, so it probably exaggerates differences between layers. The slab's free faces can set its gap. The melt's height is fixed by an assumed volume for each oxide, which the added thickness mostly repeats.", "note": "This is one small glass. Its step scatters from glass to glass by 0.6 to 1.2 V, depending on the layer, so only the mean of many is a prediction. A state's shares are as the DFT code divides it among the atoms, and another division would give other shares.", "zero_of_the_shifts": "The blank only adds HfO₂ to HfO₂, which should shift nothing, yet its vacuum step lies 0.26 ± 0.05 V from that of the stack with no layer, for an unknown cause. So the zero of these shifts is unsure by about that much, and those from the blank were mostly more negative than the measured ones.", "left_out_of_the_mean_because": "the gap was under 0.2 eV", "r2SCAN": {"vacuum_step_hafnia_less_silica_eV": -1.362, "slab_gap_eV": 0.059, "highest_filled_state_shares": {"O": 0.9, "Si": 0.0, "Hf": 0.03, "Hg": 0.06, "Zr": 0.01}, "lowest_empty_state_shares": {"O": 0.81, "Si": 0.0, "Hf": 0.03, "Hg": 0.16, "Zr": 0.0}, "threshold_shift_V": -0.561, "largest_force_left_eV_per_angstrom": 0.065, "dopants": {"Hg": {"effective_coordination_number": 2.22, "oxygen_bond_angstrom": 2.143, "share_of_its_oxygens_on_Si": 0.12, "share_of_its_oxygens_on_Hf": 0.88}, "Zr": {"effective_coordination_number": 4.95, "oxygen_bond_angstrom": 2.043, "share_of_its_oxygens_on_Si": 0.29, "share_of_its_oxygens_on_Hf": 0.71}}, "Si_O_Si_bridges": 42, "oxygens_on_one_Si": 12, "O_O_bonds": 0}, "structure_from_the_learned_potentials": {"cell_angstrom": [10.5, 10.5, 29.0], "elements": "O O O O O Si O Si O O O O Si O Si O Si O Si O O O O Si O Si Si Si O Si O O O Si O Si Si O Si Si O O Si O O Si O Si O O O O O O O Si Si O O O O Si O O O O O O Si O O Si O O O O Hf O Hf Hf Hf Hf O O O O O O O Hf O O O O O O Hf O Hf Hf O O O O O O Hf O O O O Hf O Hf O O O Hf O Hf O O O O Hf O O O O O Hf Hf Hf O O Hf Hf O O Hf O Hf Hf Hf Hg O O O O O O O O Hg O Zr Zr Hg Hg Zr O O O Zr", "tags": "11101000101010011001111111101001000111111101001000110011101000000100001011211122222121222121112122121111212211212121222222112212221211111211211211111111111111111111", "positions_angstrom": [[5.147, 1.252, 10.434], [2.408, 7.596, 9.702], [6.207, 6.321, 13.487], [7.817, 4.798, 7.915], [0.134, 4.477, 12.105], [1.522, 1.25, 6.164], [5.402, 3.393, 7.658], [4.64, 0.647, 6.295], [8.425, 0.161, 11.511], [2.52, 8.545, 5.344], [3.814, 4.596, 9.658], [1.077, 5.396, 6.645], [4.921, 0.044, 9.364], [9.558, 6.74, 7.876], [8.636, 4.002, 6.759], [9.568, 0.882, 9.195], [7.032, 10.46, 15.523], [3.071, 0.876, 6.05], [10.462, 2.067, 8.518], [5.96, 9.256, 15.204], [2.933, 5.886, 11.69], [7.412, 6.852, 9.34], [3.216, 8.226, 15.479], [9.866, 5.742, 11.509], [10.38, 2.033, 12.29], [2.052, 7.216, 11.235], [7.238, 8.325, 10.032], [1.106, 8.886, 6.062], [8.562, 6.107, 12.347], [4.436, 5.568, 5.663], [0.708, 10.421, 5.601], [0.52, 2.91, 9.811], [4.964, 9.688, 5.662], [10.241, 6.297, 6.457], [1.336, 2.779, 5.559], [1.235, 9.723, 12.538], [3.438, 4.401, 11.216], [0.425, 9.934, 11.076], [5.41, 2.191, 11.768], [9.486, 10.234, 10.369], [2.315, 3.268, 11.644], [9.412, 5.192, 10.05], [2.011, 4.146, 6.191], [8.718, 8.959, 9.728], [1.316, 8.785, 7.688], [4.153, 4.334, 8.143], [4.779, 3.712, 11.759], [5.995, 3.208, 6.134], [0.04, 7.7, 5.679], [4.352, 5.691, 7.284], [0.455, 6.914, 11.339], [0.238, 9.322, 13.728], [7.597, 3.036, 6.028], [9.241, 5.176, 5.79], [3.354, 10.007, 9.43], [0.69, 3.108, 11.421], [7.457, 7.212, 12.875], [9.753, 3.099, 7.5], [6.898, 8.045, 11.587], [5.626, 4.54, 5.269], [3.855, 8.33, 7.583], [4.02, 8.399, 5.953], [4.667, 7.1, 5.217], [5.421, 1.825, 5.53], [1.115, 1.322, 7.709], [6.036, 9.34, 9.519], [2.792, 3.655, 7.544], [5.012, 0.698, 7.88], [2.661, 8.774, 8.605], [3.067, 4.83, 5.149], [6.986, 2.56, 11.916], [8.626, 5.834, 8.845], [4.146, 0.15, 18.18], [7.504, 0.353, 18.433], [2.278, 2.004, 23.85], [7.55, 5.523, 18.137], [3.922, 9.386, 19.713], [7.307, 8.06, 18.13], [7.528, 8.402, 23.423], [2.276, 5.816, 22.327], [0.527, 8.403, 23.425], [0.528, 3.152, 23.425], [7.528, 6.929, 22.035], [9.328, 0.384, 20.217], [0.527, 9.654, 21.84], [5.662, 8.304, 19.998], [0.528, 1.68, 22.035], [5.778, 7.257, 23.849], [0.528, 4.403, 21.842], [5.824, 6.766, 18.534], [9.275, 9.696, 23.796], [3.047, 0.573, 15.752], [0.538, 6.096, 18.231], [2.353, 5.706, 16.241], [9.276, 2.004, 23.848], [9.39, 3.177, 19.678], [4.028, 8.402, 23.426], [7.526, 1.679, 22.034], [5.776, 1.544, 18.452], [5.777, 5.815, 22.327], [5.95, 0.822, 16.424], [0.571, 0.497, 18.162], [5.942, 5.642, 20.183], [2.088, 0.532, 12.967], [2.277, 7.255, 23.851], [2.092, 8.377, 19.224], [5.776, 0.566, 22.324], [9.277, 7.255, 23.85], [4.795, 1.422, 13.035], [4.191, 8.092, 17.855], [4.025, 4.402, 21.844], [0.61, 9.696, 19.698], [7.527, 9.653, 21.839], [2.08, 7.338, 17.301], [4.025, 9.652, 21.842], [5.718, 0.329, 20.186], [2.275, 9.697, 23.799], [2.276, 0.567, 22.325], [0.528, 6.93, 22.036], [9.277, 0.567, 22.324], [5.777, 2.006, 23.849], [5.776, 4.447, 23.801], [9.438, 8.466, 19.426], [9.219, 5.657, 20.163], [7.527, 3.151, 23.425], [4.027, 1.68, 22.036], [4.474, 3.684, 14.598], [4.027, 6.928, 22.039], [7.525, 4.402, 21.842], [2.274, 4.446, 23.802], [7.504, 4.188, 19.64], [9.278, 5.816, 22.326], [7.49, 9.37, 19.721], [2.112, 2.937, 15.487], [0.655, 8.468, 16.668], [4.37, 9.676, 16.389], [3.673, 4.277, 16.304], [9.277, 4.445, 23.798], [2.328, 0.222, 20.286], [9.624, 8.58, 15.263], [5.778, 9.697, 23.798], [0.53, 4.656, 19.675], [1.775, 1.913, 17.224], [4.027, 3.151, 23.426], [6.59, 4.087, 14.584], [5.788, 3.034, 19.804], [10.231, 2.399, 16.794], [3.874, 2.702, 17.616], [7.487, 2.781, 18.004], [2.3, 8.479, 12.212], [8.453, 9.936, 16.121], [9.141, 6.86, 16.147], [7.543, 0.902, 14.304], [8.845, 3.53, 15.676], [2.269, 5.499, 20.248], [9.107, 6.864, 18.107], [9.175, 1.609, 18.45], [3.82, 4.041, 19.605], [4.603, 7.174, 14.424], [8.457, 1.6, 12.755], [1.522, 3.245, 18.65], [4.937, 5.434, 17.293], [8.208, 8.174, 13.876], [3.147, 1.744, 14.132]]}, "structure_after_r2SCAN": {"cell_angstrom": [10.5, 10.5, 29.0], "elements": "O O O O O Si O Si O O O O Si O Si O Si O Si O O O O Si O Si Si Si O Si O O O Si O Si Si O Si Si O O Si O O Si O Si O O O O O O O Si Si O O O O Si O O O O O O Si O O Si O O O O Hf O Hf Hf Hf Hf O O O O O O O Hf O O O O O O Hf O Hf Hf O O O O O O Hf O O O O Hf O Hf O O O Hf O Hf O O O O Hf O O O O O Hf Hf Hf O O Hf Hf O O Hf O Hf Hf Hf Hg O O O O O O O O Hg O Zr Zr Hg Hg Zr O O O Zr", "tags": "11101000101010011001111111101001000111111101001000110011101000000100001011211122222121222121112122121111212211212121222222112212221211111211211211111111111111111111", "positions_angstrom": [[5.166, 1.25, 10.393], [2.423, 7.565, 9.678], [6.235, 6.323, 13.408], [7.817, 4.798, 7.915], [0.135, 4.415, 12.085], [1.522, 1.25, 6.164], [5.402, 3.393, 7.658], [4.64, 0.647, 6.295], [8.514, 0.107, 11.513], [2.52, 8.545, 5.344], [3.812, 4.59, 9.658], [1.077, 5.396, 6.645], [4.929, 0.025, 9.345], [9.558, 6.74, 7.876], [8.636, 4.002, 6.759], [9.56, 0.899, 9.2], [7.166, 10.44, 15.359], [3.071, 0.876, 6.05], [10.462, 2.067, 8.518], [6.069, 9.265, 15.034], [2.994, 5.879, 11.702], [7.423, 6.84, 9.369], [3.263, 8.287, 15.366], [9.903, 5.695, 11.473], [10.509, 1.962, 12.273], [2.094, 7.184, 11.208], [7.266, 8.334, 10.009], [1.106, 8.886, 6.062], [8.587, 6.068, 12.293], [4.436, 5.568, 5.663], [0.708, 10.421, 5.601], [0.58, 2.896, 9.803], [4.964, 9.688, 5.662], [10.241, 6.297, 6.457], [1.336, 2.779, 5.559], [1.333, 9.737, 12.424], [3.498, 4.398, 11.217], [0.501, 9.902, 10.98], [5.507, 2.192, 11.681], [9.534, 10.208, 10.324], [2.381, 3.263, 11.689], [9.447, 5.165, 10.016], [2.011, 4.146, 6.191], [8.749, 8.95, 9.677], [1.316, 8.785, 7.688], [4.153, 4.334, 8.143], [4.851, 3.705, 11.722], [5.995, 3.208, 6.134], [0.04, 7.7, 5.679], [4.352, 5.691, 7.284], [0.504, 6.86, 11.346], [0.342, 9.382, 13.644], [7.597, 3.036, 6.028], [9.241, 5.176, 5.79], [3.363, 9.992, 9.444], [0.761, 3.076, 11.405], [7.508, 7.185, 12.819], [9.753, 3.099, 7.5], [6.98, 8.096, 11.586], [5.626, 4.54, 5.269], [3.855, 8.33, 7.583], [4.02, 8.399, 5.953], [4.667, 7.1, 5.217], [5.421, 1.825, 5.53], [1.115, 1.322, 7.709], [6.051, 9.33, 9.512], [2.792, 3.655, 7.544], [5.012, 0.698, 7.88], [2.661, 8.774, 8.605], [3.067, 4.83, 5.149], [7.084, 2.571, 11.744], [8.626, 5.834, 8.845], [4.308, 0.175, 18.011], [7.733, 0.306, 18.249], [2.52, 1.951, 23.657], [7.786, 5.506, 17.962], [4.136, 9.358, 19.529], [7.573, 8.032, 17.928], [7.77, 8.349, 23.23], [2.519, 5.762, 22.134], [0.77, 8.35, 23.232], [0.77, 3.098, 23.232], [7.77, 6.876, 21.842], [9.569, 0.342, 20.021], [0.769, 9.6, 21.648], [5.896, 8.256, 19.796], [0.771, 1.627, 21.842], [6.021, 7.204, 23.656], [0.77, 4.35, 21.649], [6.053, 6.764, 18.31], [9.518, 9.643, 23.603], [3.193, 0.64, 15.599], [0.789, 6.04, 18.12], [2.511, 5.731, 16.088], [9.519, 1.951, 23.656], [9.604, 3.142, 19.492], [4.271, 8.348, 23.233], [7.769, 1.626, 21.842], [5.995, 1.462, 18.282], [6.019, 5.762, 22.134], [6.116, 0.812, 16.292], [0.753, 0.425, 17.966], [6.122, 5.577, 19.961], [2.228, 0.526, 12.823], [2.52, 7.202, 23.658], [2.32, 8.317, 19.073], [6.019, 0.513, 22.131], [9.52, 7.202, 23.657], [4.948, 1.436, 12.99], [4.408, 8.118, 17.668], [4.268, 4.348, 21.651], [0.828, 9.646, 19.524], [7.769, 9.599, 21.646], [2.279, 7.355, 17.144], [4.268, 9.598, 21.649], [5.949, 0.278, 19.99], [2.517, 9.644, 23.606], [2.519, 0.513, 22.132], [0.77, 6.876, 21.843], [9.52, 0.514, 22.131], [6.02, 1.953, 23.657], [6.019, 4.394, 23.608], [9.654, 8.394, 19.339], [9.431, 5.603, 19.956], [7.77, 3.098, 23.232], [4.27, 1.626, 21.843], [4.593, 3.715, 14.471], [4.269, 6.875, 21.846], [7.768, 4.349, 21.649], [2.517, 4.393, 23.609], [7.747, 4.183, 19.462], [9.52, 5.763, 22.133], [7.727, 9.32, 19.545], [2.265, 2.982, 15.383], [0.7, 8.41, 16.664], [4.492, 9.712, 16.209], [3.824, 4.315, 16.168], [9.519, 4.392, 23.605], [2.551, 0.175, 20.088], [9.761, 8.574, 15.117], [6.02, 9.644, 23.605], [0.735, 4.547, 19.502], [1.892, 1.866, 17.033], [4.27, 3.098, 23.233], [6.72, 4.1, 14.439], [5.96, 2.974, 19.676], [10.374, 2.328, 16.595], [4.091, 2.824, 17.616], [7.658, 2.756, 17.909], [2.358, 8.456, 12.17], [8.586, 9.921, 15.954], [9.459, 6.764, 15.985], [7.64, 0.931, 14.179], [9.009, 3.542, 15.498], [2.599, 5.315, 19.986], [9.367, 6.833, 17.996], [9.391, 1.554, 18.279], [4.122, 3.898, 19.58], [4.63, 7.218, 14.272], [8.55, 1.634, 12.635], [1.67, 3.128, 18.504], [5.138, 5.499, 17.048], [8.295, 8.082, 13.866], [3.243, 1.816, 13.941]]}, "run_times": ["melt and quench of 2 cells with the learned potential PET-MAD, 64 runs (164 atoms): 2,432 to 6,068 s each on 4 vCPUs (AMD EPYC, Intel Xeon).", "r²SCAN relaxation, 117 runs (164 atoms): 139 to 2,108 s each on 16 vCPUs (AMD EPYC, Intel Xeon).", "HSE06 single point, 2 runs (164 atoms): 415 to 482 s each on 16 vCPUs (AMD EPYC)."]}